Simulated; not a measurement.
{"formula": "BaIn4", "space_group": "I4/mmm", "property": "surface energy and work function", "of": {"face": "(0 0 1)", "terminations": ["Ba, with In at 1.42 Å beneath it as cut", "In, with 2 In at 1.61 Å beneath it as cut"]}, "method": {"name": "r²SCAN on a slab", "program": "dft", "known_error": "In our r²SCAN tests, work functions were 0.2 eV too low on average and up to 0.7 (37 faces of 16 crystals), and five elements' mean surface energies within 21% of measurement; compounds' are untested."}, "notes": ["The surface stress is rough: in our test on one face of a metal, it went from 0.8 to 1.9 N/m with the mesh and the thickness.", "The cut breaks 31.9 Ba–In (3.81 to 3.93 Å) and 4.0 In–In (2.84 Å) bonds per nm², for the two new faces together.", "The slab's two sides differ, so its energy and stress are their means, and any pair of numbers is in the order of the terminations.", "The slab is bare and stoichiometric. A learned potential (PET-OMat) chose its cut and starting positions, from which r²SCAN relaxed it, with its middle held. A reconstruction may have been missed, and no other thickness was tried."], "caution": "The crystal's structure or ground state is in some doubt; see the notes after the results.", "values": {"mean_surface_energy_J_per_m2": 0.73, "work_function_eV": [2.12, 4.13], "mean_tensile_surface_stress_averaged_over_directions_N_per_m": 0.2, "outer_atoms_move_out_from_slab_middle_A": [{"Ba": -0.46}, {"In": 0.04}]}, "structure": {"cell": {"a": 5.006, "c": 12.103}, "sites": [["Ba", "2a", 0, 0, 0], ["In", "4d", 0, 0.5, 0.25], ["In", "4e", 0, 0, 0.3828]], "relaxed_in": "r²SCAN", "starting_structure": "a calculated one from the Materials Project", "slab": {"atoms": 15, "thickness_A": 18.2, "surface_cell": {"a": 5.01, "b": 5.01, "gamma": 90.0}}}, "ground_state": {"method": "r²SCAN", "program": "dft", "energy_above_hull_meV_per_atom": 0, "magnetic_order": "none"}, "notes_on_the_results": {"notes": ["Another cut of this face gives 0.68 J/m².", "The remaining notes are on the crystal's structure and ground state.", "Learned potentials relaxed some other structures of this formula and put them higher, and DFT didn't calculate them, so one may still be lower."]}, "run_times": {"this_property": ["The learned potential PET-OMat, first guess at the structure, which DFT may not use (5 atoms): 9 s on 4 vCPUs (AMD EPYC).", "The learned potential PET-OMat, screening and relaxations of candidate slabs, 3 runs (at most 112 atoms): from 33 s (1 face) to 2.2 min (12 faces) on 16 vCPUs, summing to 3.3 min.", "r²SCAN relaxation in a fixed cell, 5 runs (cell with vacuum): from 24 s to 58 s (both of those: 15 atoms, 64 k-points, 5 steps) on 16 vCPUs (AMD EPYC), summing to 3.6 min.", "r²SCAN single point, 7 runs: from 20 s (15 atoms, 121 k-points, cell with vacuum) to 55 s (25 atoms, 64 k-points, cell with vacuum) on 16 vCPUs (AMD EPYC), summing to 4.3 min.", "r²SCAN single point, 3 runs (5 atoms): from 20 s (11×11×11 k-mesh) to 82 s (1,408 k-points) on 4 vCPUs (AMD EPYC), summing to 2.5 min.", "Together these used 3.2 vCPU-hours.", "These runs were for 5 cuts of its faces together."]}}